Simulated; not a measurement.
{"formula": "Na4LiV3O8", "space_group": "C2/m", "property": "effective masses", "method": {"name": "r²SCAN+U without spin–orbit coupling or phonons, as the bare bands' conductivity masses, averaged over each edge's carriers at 300 K", "program": "The DFT code and BoltzTraP2 26.3.1"}, "notes": ["A carrier's mass is the harmonic mean over directions.", "The distance to the next band is the least at one k-point, among the states within 0.1 eV of the edge.", "The masses are averaged over magnetic domains.", "The moments are held in their order, which a real crystal may have lost at 300 K. Another order, even of nearly the same energy, can halve or double a heavy mass.", "Values are capped at 50 mₑ. A heavier mass is only rough, and the interpolation's noise can make it far too light.", "The calculated cell is nearly 8 copies of a smaller one. That folds the bands, so the next band can be the same one, brought from another wavevector.", "These masses can depend strongly on the U, and with the same U two codes differed by a quarter in one of our tests. Real carriers in such a crystal may hop as small polarons, which are left out.", "The remaining notes are on the crystal's structure and ground state.", "In our tests on oxides, the gap in r²SCAN with a U missed measured ones by 0.5 eV on average, and was about as often too wide as too narrow.", "r²SCAN+U can choose the wrong magnetic order, or give one to a crystal that really has none."], "caution": "Some of these results are doubtful; see the notes after them.", "values": {"electron_mass_mₑ": 23, "electron_masses_by_direction_mₑ": {"along a": 12, "along b": 20, "normal to the ab plane": "over 50"}, "electron_density_of_states_mass_mₑ": 14, "effective_density_of_conduction_states_at_300_K_per_cm3": 1.3e+21, "distance_to_the_next_conduction_band_of_its_spin_eV": 0.12, "hole_mass_mₑ": 3.3, "hole_masses_by_direction_mₑ": {"at 6° from a": 1.7, "along b": 4.6, "at 6° from the normal to the ab plane": 9.4}, "hole_density_of_states_mass_mₑ": 5.1, "effective_density_of_valence_states_at_300_K_per_cm3": 2.9e+20, "distance_to_the_next_valence_band_of_its_spin_eV": 0.12}, "structure": {"cell": {"a": 10.227, "b": 5.988, "c": 6.292, "beta": 122.78}, "sites": [["Na", "2a", 0, 0, 0], ["Na", "2b", 0, 0.5, 0], ["Na", "4e", 0.25, 0.25, 0], ["Li", "2c", 0, 0, 0.5], ["V", "2d", 0, 0.5, 0.5], ["V", "4f", 0.25, 0.25, 0.5], ["O", "4i", 0.2411, 0, 0.699], ["O", "4i", 0.2581, 0, 0.2909], ["O", "8j", 0.0298, 0.2621, 0.3062]], "relaxed_in": "r²SCAN+U (U = 1 eV on V)", "starting_structure": "a calculated one from the Alexandria database"}, "ground_state": {"method": "r²SCAN+U", "program": "dft", "energy_above_hull_meV_per_atom": 55, "magnetic_order": "antiferromagnetic"}, "notes_on_the_results": {"notes": ["Electrons: 12.4 mₑ along a, 19.9 along b and 370 normal to the ab plane, with a harmonic mean of 22.5. Their density-of-states mass, with all bands and valleys, is 14.0 mₑ. At the edge's own wavevector, the next band of its spin lies 0.15 eV higher. Among the states within 0.1 eV of the edge, that vertical distance falls to about 0.12 eV.", "The gap of these bands, 0.83 eV, is well under HSE06's, 2.09, but HSE06 can overstate the gaps of such compounds, so either may be the nearer.", "The remaining notes are on the crystal's structure and ground state.", "In its magnetic order, a distortion shifts atoms by up to 0.02 Å, which is averaged out in the structure that is given."], "on_the_method": {"known_error": "We have no test on magnets or on bands as narrow as its electrons' and holes', whose masses depend strongly on the functional and the U, and whose real carriers often hop as small polarons."}}, "run_times": {"this_property": ["r²SCAN+U single point with band energies, 5 runs (32 atoms, 144 k-points, spin-polarised): from 44 s (bands at 65 k-points) to 2.1 min (bands at 320 k-points) on 16 vCPUs (AMD EPYC), summing to 7.5 min.", "BoltzTraP2, band interpolation and Boltzmann transport (32 atoms, 12 bands, 408 irreducible k-points): 11 s on 4 vCPUs (AMD EPYC).", "Together these used 2.0 vCPU-hours."]}}